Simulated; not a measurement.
{"material": "amorphous SiO₂/largely crystalline HfO₂ with an oxide layer of 75% Nb and 25% Dy", "family": "dipole layers between amorphous silica and largely crystalline hafnia", "design": {"dopant": "Dy", "codopant": "Nb", "share": 75}, "added_cations_1e14_per_cm2": {"Dy": 1.81, "Nb": 5.44}, "method": "Learned potentials made this structure. NEP89 quenched the two films, and PET-MAD relaxed them, and then, with every mass set to 25 u, melted the middle of the stack at 5000 K, held it at 3200 K for 4.5 ps, cooled it to 1400 K in 9 ps and then to 100 K, and relaxed it. r²SCAN in our DFT code at 500 eV (PAW, Γ point, dipole correction) then relaxed it for up to 12 steps, towards 0.12 eV/Å. Atoms tagged 0 stayed where the potentials put them, and those tagged 2 moved as one body. The undoped stacks' and crystalline oxides' values were calculated beforehand in our DFT code, with the same PAW files. A threshold shift is the vacuum step of a blank, which is the same stack with a layer of HfO₂, less this stack's. The learned potential is poor for open 4f shells, so it melted Y in place of Dy, and only the DFT relaxation tells the two apart. There Dy is trivalent, with its 4f electrons held in the core, so their levels are left out of the gap.", "check_against_measurements": "This method missed its check: for six elements, differences between mean shifts were 0.32 V off, where 0.25 was allowed and predicting no change gives 0.44. That supports a large change's direction, and not its size. The other quantities are unchecked. Measured with Dy alone, in other stacks: about −0.25 V from a 1 nm cap, of which an unknown share reached the interface (Van Elshocht et al., Journal of Vacuum Science and Technology B 27, 209, 2009). No measured shift was compared for Nb.", "limits": "There is no silicon channel, gate metal or fixed charge, and the layer was put at the interface by hand. The potentials have no explicit long-range electrostatics. PET-MAD's energies favour large dipoles more than r²SCAN's do, so it probably exaggerates differences between layers. The slab's free faces can set its gap. The melt's height is fixed by an assumed volume for each oxide, which the added thickness mostly repeats.", "note": "This is one small glass. Its step scatters from glass to glass by 0.6 to 1.2 V, depending on the layer, so only the mean of many is a prediction. A state's shares are as our DFT code divides it among the atoms, and another division would give other shares.", "caution": "Some of these results are doubtful; see the notes after them.", "zero_of_the_shifts": "The blank only adds HfO₂ to HfO₂, which should shift nothing, yet its vacuum step lies 0.26 ± 0.05 V from that of the stack with no layer, for an unknown cause. So the zero of these shifts is unsure by about that much, and those from the blank were mostly more negative than the measured ones. This layer's mean shift is negative from the blank and positive from the stack with no layer, so the calculation doesn't show which way it moves a threshold.", "threshold_shift_of_all_cells_V": {"mean": -0.151, "standard_error": 0.07, "cells": 128, "mean_from_the_stack_with_no_layer": 0.113}, "r2SCAN": {"vacuum_step_hafnia_less_silica_eV": -1.974, "slab_gap_eV": 2.793, "highest_filled_state_shares": {"Si": 0.07, "O": 0.93, "Hf": 0.0, "Nb": 0.0, "Dy": 0.0}, "lowest_empty_state_shares": {"Si": 0.0, "O": 0.31, "Hf": 0.02, "Nb": 0.65, "Dy": 0.01}, "threshold_shift_V": 0.727, "largest_force_left_eV_per_angstrom": 0.093, "dopants": {"Dy": {"effective_coordination_number": 5.36, "oxygen_bond_angstrom": 2.314, "share_of_its_oxygens_on_Si": 0.08, "share_of_its_oxygens_on_Hf": 0.77}, "Nb": {"effective_coordination_number": 4.6, "oxygen_bond_angstrom": 1.919, "share_of_its_oxygens_on_Si": 0.08, "share_of_its_oxygens_on_Hf": 0.62}}, "Si_O_Si_bridges": 45, "oxygens_on_one_Si": 5, "O_O_bonds": 0}, "structure_from_the_learned_potentials": {"cell_angstrom": [10.5, 10.5, 30.0], "elements": "Si O O O O O O Si O Si O O Si O Si Si O O O O O O O Si O Si Si Si O Si O O Si O Si O O O Si Si O O O O O O Si Si O O O O O O Si Si O O O O O Si Si O O O O Si O Si O Si Hf O O Hf O O Hf Hf Hf O O Hf O O Hf O O O O O O Hf Hf O O Hf O O O O O O O O Hf O O Hf O O Hf Hf O O Hf O O O O O O Hf O Hf O O O Hf O O O Hf Hf Hf Hf O O O O O Hf Hf O Nb O O Nb O O Nb O O O Nb O Dy O O Dy Nb O O O Nb O O O O", "tags": "11101010101011101001100101010110001111101001011000011100110100110100000121111222111222112121221211121112111222122122121122212111121221212121222211111111111111111111111111", "positions_angstrom": [[8.384, 3.572, 11.738], [2.147, 0.279, 11.409], [1.365, 4.7, 12.517], [4.388, 4.452, 6.3], [2.9, 8.248, 12.071], [7.135, 4.186, 6.233], [3.154, 2.899, 12.007], [8.097, 5.47, 6.608], [6.844, 10.263, 12.431], [2.338, 1.19, 6.044], [6.479, 1.233, 10.056], [5.652, 2.505, 7.677], [5.752, 7.692, 9.817], [7.114, 6.813, 9.954], [0.055, 5.494, 13.026], [0.326, 8.301, 8.669], [8.231, 8.153, 12.282], [5.387, 7.601, 8.278], [7.51, 8.94, 7.211], [7.117, 8.979, 14.678], [3.79, 5.656, 12.604], [2.685, 3.723, 8.012], [7.8, 0.941, 7.802], [10.003, 2.627, 9.503], [9.202, 10.196, 5.656], [5.965, 0.114, 11.135], [0.176, 9.542, 5.987], [2.89, 4.289, 12.823], [9.549, 5.746, 5.907], [3.285, 1.45, 11.27], [10.181, 6.516, 11.831], [5.148, 8.707, 6.016], [6.307, 1.23, 8.449], [0.181, 9.492, 7.601], [1.788, 9.179, 11.266], [7.423, 2.963, 12.876], [9.607, 8.15, 9.796], [4.559, 6.953, 10.58], [7.319, 5.34, 9.306], [5.132, 10.328, 6.272], [0.102, 5.954, 14.546], [1.743, 5.409, 6.072], [5.978, 4.854, 8.514], [9.318, 4.365, 12.864], [0.517, 6.892, 7.879], [3.473, 1.822, 9.697], [4.165, 7.191, 12.123], [0.481, 6.482, 6.305], [0.49, 7.967, 5.519], [2.345, 2.781, 5.587], [3.814, 0.568, 5.727], [5.878, 9.217, 10.312], [1.602, 8.703, 9.686], [9.511, 2.903, 8.105], [2.765, 4.144, 6.442], [6.256, 7.944, 6.947], [7.677, 4.439, 10.603], [5.517, 7.855, 12.852], [8.501, 5.274, 8.184], [4.614, 0.701, 11.765], [6.557, 0.323, 5.609], [7.849, 10.387, 6.54], [6.923, 8.762, 13.093], [0.306, 9.024, 11.945], [1.267, 0.123, 5.415], [1.059, 2.502, 9.822], [5.297, 0.058, 7.898], [2.272, 2.344, 8.757], [1.971, 1.234, 7.628], [5.749, 4.013, 7.123], [7.004, 6.656, 6.328], [9.631, 7.996, 11.452], [9.987, 2.236, 24.15], [0.882, 1.018, 16.393], [3.99, 5.313, 20.19], [8.204, 3.976, 19.042], [9.865, 0.451, 20.405], [3.589, 3.985, 24.577], [2.146, 7.484, 23.055], [4.737, 5.733, 24.143], [2.912, 4.002, 19.028], [9.887, 7.413, 20.663], [6.877, 5.796, 18.738], [9.985, 5.736, 24.159], [5.987, 5.734, 22.558], [6.029, 0.483, 24.524], [0.496, 2.052, 20.488], [1.558, 5.669, 19.083], [8.837, 7.487, 24.585], [3.324, 6.412, 15.312], [8.84, 0.492, 24.585], [1.913, 0.513, 20.898], [8.838, 3.984, 24.58], [4.736, 9.231, 24.149], [0.518, 9.323, 20.36], [0.736, 9.229, 22.573], [3.43, 9.503, 15.569], [5.896, 2.544, 16.914], [6.988, 2.269, 15.243], [0.78, 3.987, 24.523], [8.404, 7.059, 16.899], [9.477, 5.618, 18.775], [4.028, 8.762, 18.251], [3.264, 9.232, 22.761], [9.66, 3.756, 20.529], [1.539, 4.296, 16.745], [0.262, 5.514, 20.529], [8.516, 2.237, 22.761], [0.78, 0.486, 24.523], [7.402, 7.486, 23.052], [6.92, 4.006, 20.806], [3.589, 7.484, 24.576], [9.988, 9.235, 24.16], [5.814, 5.872, 20.519], [8.515, 9.238, 22.774], [3.261, 5.734, 22.76], [6.913, 9.496, 16.608], [0.743, 2.235, 22.568], [4.777, 7.645, 20.438], [7.109, 0.443, 20.982], [0.735, 5.739, 22.572], [3.268, 2.233, 22.767], [6.03, 3.991, 24.524], [5.838, 1.992, 20.501], [3.589, 0.482, 24.58], [6.025, 9.258, 20.365], [9.76, 3.161, 15.373], [9.915, 8.645, 18.542], [4.79, 0.244, 20.027], [7.403, 0.487, 23.057], [1.762, 3.912, 20.913], [8.514, 5.737, 22.77], [6.029, 7.48, 24.519], [8.468, 7.391, 19.166], [7.4, 3.987, 23.051], [3.108, 7.119, 19.278], [4.736, 2.234, 24.156], [4.089, 2.618, 19.856], [5.99, 2.24, 22.573], [6.749, 2.476, 18.742], [0.779, 7.486, 24.533], [5.99, 9.23, 22.566], [2.151, 3.984, 23.051], [2.152, 0.483, 23.052], [9.565, 2.682, 18.134], [8.073, 3.593, 14.63], [3.741, 5.549, 17.79], [8.692, 10.368, 16.801], [10.482, 9.844, 17.078], [2.055, 7.535, 17.404], [7.062, 8.877, 18.638], [6.944, 5.968, 16.496], [7.662, 4.134, 16.952], [9.292, 2.491, 10.935], [5.712, 0.528, 16.939], [0.409, 2.729, 16.891], [3.885, 2.842, 17.251], [3.239, 0.654, 18.6], [1.39, 10.001, 18.552], [3.076, 3.838, 14.374], [0.282, 6.501, 16.612], [3.529, 4.705, 16.011], [1.984, 7.737, 20.805], [5.717, 7.471, 16.466], [0.218, 8.606, 15.84], [3.675, 8.045, 16.46], [7.258, 7.445, 20.89], [1.564, 2.375, 18.703], [5.404, 4.494, 15.974], [7.534, 5.448, 14.766]]}, "structure_after_r2SCAN": {"cell_angstrom": [10.5, 10.5, 30.0], "elements": "Si O O O O O O Si O Si O O Si O Si Si O O O O O O O Si O Si Si Si O Si O O Si O Si O O O Si Si O O O O O O Si Si O O O O O O Si Si O O O O O Si Si O O O O Si O Si O Si Hf O O Hf O O Hf Hf Hf O O Hf O O Hf O O O O O O Hf Hf O O Hf O O O O O O O O Hf O O Hf O O Hf Hf O O Hf O O O O O O Hf O Hf O O O Hf O O O Hf Hf Hf Hf O O O O O Hf Hf O Nb O O Nb O O Nb O O O Nb O Dy O O Dy Nb O O O Nb O O O O", "tags": "11101010101011101001100101010110001111101001011000011100110100110100000121111222111222112121221211121112111222122122121122212111121221212121222211111111111111111111111111", "positions_angstrom": [[8.317, 3.385, 11.561], [2.106, 0.185, 11.404], [1.278, 4.652, 12.334], [4.388, 4.452, 6.3], [2.854, 8.128, 12.038], [7.135, 4.186, 6.233], [3.083, 2.828, 11.886], [8.097, 5.47, 6.608], [6.78, 10.17, 12.429], [2.338, 1.19, 6.044], [6.452, 1.186, 10.06], [5.652, 2.505, 7.677], [5.722, 7.645, 9.815], [7.104, 6.801, 9.96], [-0.086, 5.316, 12.89], [0.326, 8.301, 8.669], [8.175, 8.088, 12.211], [5.387, 7.601, 8.278], [7.51, 8.94, 7.211], [7.028, 8.762, 14.597], [3.728, 5.532, 12.538], [2.685, 3.723, 8.012], [7.8, 0.941, 7.802], [10.013, 2.581, 9.273], [9.202, 10.196, 5.656], [5.921, 0.065, 11.132], [0.176, 9.542, 5.987], [2.773, 4.197, 12.688], [9.549, 5.746, 5.907], [3.239, 1.353, 11.229], [10.024, 6.393, 11.752], [5.148, 8.707, 6.016], [6.307, 1.23, 8.449], [0.181, 9.492, 7.601], [1.752, 9.086, 11.267], [7.36, 2.691, 12.653], [9.588, 8.145, 9.767], [4.522, 6.853, 10.519], [7.31, 5.337, 9.297], [5.132, 10.328, 6.272], [-0.087, 5.684, 14.434], [1.743, 5.409, 6.072], [5.978, 4.854, 8.514], [9.259, 4.119, 12.701], [0.517, 6.892, 7.879], [3.449, 1.726, 9.663], [4.107, 7.064, 12.057], [0.481, 6.482, 6.305], [0.49, 7.967, 5.519], [2.345, 2.781, 5.587], [3.814, 0.568, 5.727], [5.8, 9.166, 10.323], [1.596, 8.657, 9.682], [9.705, 2.871, 7.822], [2.765, 4.144, 6.442], [6.256, 7.944, 6.947], [7.6, 4.391, 10.565], [5.458, 7.722, 12.78], [8.501, 5.274, 8.184], [4.57, 0.646, 11.765], [6.557, 0.323, 5.609], [7.849, 10.387, 6.54], [6.853, 8.638, 13.008], [0.28, 8.886, 11.95], [1.267, 0.123, 5.415], [1.028, 2.515, 9.785], [5.297, 0.058, 7.898], [2.272, 2.344, 8.757], [1.971, 1.234, 7.628], [5.749, 4.013, 7.123], [7.004, 6.656, 6.328], [9.578, 7.913, 11.406], [9.714, 1.924, 23.937], [0.689, 0.713, 16.215], [3.73, 5.009, 20.021], [7.96, 3.667, 18.812], [9.608, 0.135, 20.181], [3.316, 3.672, 24.364], [1.874, 7.171, 22.842], [4.465, 5.421, 23.93], [2.658, 3.7, 18.856], [9.615, 7.095, 20.471], [6.625, 5.484, 18.515], [9.712, 5.423, 23.946], [5.714, 5.422, 22.345], [5.756, 0.17, 24.311], [0.233, 1.737, 20.278], [1.292, 5.375, 18.881], [8.565, 7.174, 24.372], [3.04, 6.169, 15.187], [8.568, 0.18, 24.372], [1.646, 0.206, 20.695], [8.566, 3.672, 24.367], [4.463, 8.918, 23.936], [0.266, 9.018, 20.152], [0.464, 8.916, 22.36], [3.18, 9.273, 15.438], [5.651, 2.287, 16.68], [6.709, 2.044, 14.99], [0.507, 3.674, 24.31], [8.176, 6.759, 16.714], [9.226, 5.31, 18.575], [3.811, 8.5, 18.077], [2.992, 8.92, 22.548], [9.398, 3.439, 20.318], [1.309, 3.992, 16.585], [-0.002, 5.206, 20.322], [8.243, 1.924, 22.548], [0.508, 0.173, 24.31], [7.129, 7.173, 22.839], [6.669, 3.696, 20.597], [3.316, 7.171, 24.363], [9.715, 8.922, 23.948], [5.565, 5.556, 20.303], [8.242, 8.925, 22.561], [2.988, 5.421, 22.547], [6.692, 9.257, 16.482], [0.471, 1.922, 22.355], [4.531, 7.329, 20.232], [6.846, 0.138, 20.766], [0.462, 5.426, 22.359], [2.995, 1.92, 22.554], [5.757, 3.678, 24.311], [5.59, 1.691, 20.282], [3.317, 0.169, 24.367], [5.756, 8.955, 20.161], [9.556, 2.833, 15.182], [9.704, 8.304, 18.338], [4.541, -0.054, 19.814], [7.13, 0.174, 22.844], [1.498, 3.601, 20.704], [8.241, 5.424, 22.558], [5.756, 7.168, 24.306], [8.221, 7.086, 18.965], [7.127, 3.674, 22.839], [2.86, 6.824, 19.09], [4.463, 1.921, 23.943], [3.83, 2.298, 19.655], [5.717, 1.928, 22.36], [6.475, 2.21, 18.511], [0.506, 7.173, 24.32], [5.717, 8.917, 22.354], [1.878, 3.671, 22.838], [1.88, 0.17, 22.84], [9.321, 2.375, 17.921], [7.887, 3.321, 14.44], [3.496, 5.28, 17.646], [8.474, 10.111, 16.704], [10.263, 9.55, 16.89], [1.834, 7.276, 17.255], [6.831, 8.582, 18.46], [6.716, 5.699, 16.27], [7.46, 3.855, 16.709], [9.155, 2.37, 10.612], [5.465, 0.275, 16.752], [0.189, 2.417, 16.699], [3.644, 2.581, 17.049], [3.009, 0.368, 18.355], [1.157, 9.704, 18.365], [2.847, 3.653, 14.215], [0.07, 6.216, 16.503], [3.275, 4.452, 15.872], [1.717, 7.418, 20.612], [5.498, 7.23, 16.261], [-0.029, 8.303, 15.664], [3.461, 7.801, 16.292], [6.998, 7.125, 20.682], [1.32, 2.065, 18.508], [5.162, 4.273, 15.826], [7.305, 5.165, 14.537]]}, "notes_on_the_results": {"known_limit": "Where our DFT code holds a lanthanide's 4f shell in the core, it uses pslibrary's PAW files with an added f projector. That projector was set by agreement with VASP, so a repeat in VASP isn't wholly independent. "}, "run_times": ["melt and quench of 2 cells with the learned potential PET-MAD, 64 runs (170 atoms): 2,602 to 6,623 s each on 4 vCPUs (AMD EPYC, Intel Xeon).", "r²SCAN relaxation in our DFT code, 128 runs (170 atoms): 112 to 731 s each on 16 vCPUs (AMD EPYC, Intel Xeon).", "HSE06 single point in our DFT code, 4 runs (170 atoms): 587 to 910 s each on 16 vCPUs (AMD EPYC, Intel Xeon)."]}